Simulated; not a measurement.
{"formula": "Rh2IrIn4", "space_group": "R-3m", "property": "relaxed structure and formation energy", "method": {"name": "r²SCAN", "program": "dft", "known_error": "On alloys and other crystals with few anions or none in our tests, it missed measured formation enthalpies by 0.05 eV per atom and volumes by 1.5% on average. Its competing phases and elements may have used any of our builds. Put on one zero, their energies agreed within 0.13 meV per atom in nine of ten, but about one magnetic run in fifty ended in another state."}, "notes": ["A learned potential took the relaxation's first steps, and DFT finished it. No distortion of lower symmetry was looked for, except any that an order of spins or orbitals brings, so the crystal may be unstable against one.", "The values with spin–orbit coupling rest on a further run, with no atom moved. All the others leave it out.", "The hull is built from a list of measured and predicted phases of these elements, in the same method. Most of those were relaxed by a learned potential and then loosely by DFT, which in a few left the potential's cell as it was.", "In our tests the cohesive energies of 22 transition metals missed by 0.4 eV per atom on average, and a compound carries its elements' errors in proportion.", "The states at the Fermi level are averaged over about 0.1 eV.", "A label such as In1 counts that element's sites, in the structure's order.", "The formation energy is relative to fcc Rh, fcc Ir and tetragonal In.", "Our list of phases has no other structure of this formula, so none was compared."], "values": {"formation_energy_eV_per_atom": -0.387, "energy_above_hull_meV_per_atom": 38, "cohesive_energy_eV_per_atom": 4.33, "band_gap_eV": 0.0, "states_at_fermi_level_per_eV_per_atom": 0.47, "unenhanced_sommerfeld_coefficient_mJ_per_K2_per_mol_of_atoms": 1.11, "density_g_per_cm3": 11.08, "volume_Å3_per_atom": 18.36, "magnetic_order": "none", "formation_energy_with_spin_orbit_eV_per_atom": -0.381, "band_gap_with_spin_orbit_eV": 0.0, "states_at_fermi_level_with_spin_orbit_per_eV_per_atom": 0.49, "dimensions_of_bonding": 3, "is_polar": false, "nearest_neighbours_Å": {"Rh–In": 2.71, "Ir–In": 2.8}, "neighbours": {"Rh": "8 In at 2.71 to 2.82 Å and 3 Ir at 3.14 Å", "Ir": "8 In (6 at 2.80 and 2 at 2.81 Å) and 6 Rh at 3.14 Å", "In1": "4 Rh (1 at 2.72 and 3 at 2.82 Å), 1 Ir at 2.81 Å and 6 In (3 at 3.09 and 3 at 3.16 Å)", "In2": "4 Rh (3 at 2.71 and 1 at 2.76 Å), 3 Ir at 2.80 Å and 3 In at 3.16 Å"}, "lowest_mixture_of_other_formulas": [{"formula": "Rh5In6", "space_group": "P-3m1", "share_of_atoms": 0.393, "formation_energy_eV_per_atom": -0.512, "structure_is_from": "our own calculations"}, {"formula": "Rh3Ir2In6", "space_group": "P-3m1", "share_of_atoms": 0.393, "formation_energy_eV_per_atom": -0.415, "structure_is_from": "our own calculations"}, {"formula": "IrIn2", "space_group": "Fm-3m", "share_of_atoms": 0.214, "formation_energy_eV_per_atom": -0.282, "structure_is_from": "Alexandria"}], "energy_above_that_mixture_meV_per_atom": 38}, "structure": {"cell": {"a": 4.517, "c": 21.824}, "sites": [["Rh", "6c", 0, 0, 0.2535], ["Ir", "3a", 0, 0, 0], ["In", "6c", 0, 0, 0.1288], ["In", "6c", 0, 0, 0.3801]], "relaxed_in": "r²SCAN", "before_relaxation": {"source": "a calculated one from the Alexandria database", "space_group": "R-3m", "cell": {"a": 4.562, "c": 22.018}, "sites": [["Rh", "6c", 0, 0, 0.2537], ["Ir", "3a", 0, 0, 0], ["In", "6c", 0, 0, 0.1288], ["In", "6c", 0, 0, 0.3803]]}}, "notes_on_the_results": {"notes": ["No lower state came from starting with parallel or opposed spins."]}, "run_times": {"relaxation_and_ground_state": ["The learned potential PET-MAD, first guess at the structure, which DFT may not use (7 atoms): 11 s on 4 vCPUs (AMD EPYC).", "r²SCAN single point, 9 runs: from 6 s (7 atoms, 256 k-points, light settings) to 18 s (14 atoms, 128 k-points, spin-polarised, light settings) on 4 vCPUs (AMD EPYC), summing to 1.8 min.", "r²SCAN single point, 2 runs (14 atoms, 128 k-points, spin-polarised, light settings): 13 s each on 16 vCPUs (AMD EPYC).", "r²SCAN relaxation (7 atoms, 320 k-points, 4 steps): 12 s on 4 vCPUs (AMD EPYC).", "r²SCAN single point with band energies (7 atoms, 392 k-points, bands at 180 k-points): 20 s on 4 vCPUs (AMD EPYC).", "r²SCAN single point with density of states (7 atoms, 196 k-points, 1,568-point k-mesh for the density of states): 12 s on 4 vCPUs (AMD EPYC).", "r²SCAN+SOC single point with density of states (7 atoms, 196 k-points, 1,568-point k-mesh for the density of states): 16 s on 16 vCPUs (AMD EPYC).", "Together these used 22 vCPU-minutes."]}}